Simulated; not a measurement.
{"formula": "LuN", "space_group": "Fm-3m", "property": "the band gap in LAK, TASK, mTASK or HLE17, semilocal stand-ins for a hybrid", "method": {"name": "a meta-GGA made for gaps, starting from the crystal as relaxed in r²SCAN", "program": "VASP 6.6.1", "settings": {"functional": "HLE17"}, "run_in": "HLE17", "in_general": "Each meta-GGA is self-consistent on the ground state's structure and magnetic order, without spin–orbit coupling. In our tests against measured gaps, mean errors for s–p semiconductors and wide-gap insulators were: TASK +0.1 and −0.5 eV, mTASK +0.4 and +0.5, LAK −0.2 and −2.4, HLE17 −0.3 and −1.7, and r²SCAN −0.6 and −2.5. All were low for oxides with empty d shells, and TASK averaged −0.7 in oxides and fluorides. VASP gives the levels, and our own scripts find the band edges. Any check in GPAW calls Libxc through a wrapper of our own for LAK and HLE17, and makes some of its PAW files afresh.", "caveats": ["HLE17's authors scaled its exchange and correlation empirically, partly to match semiconductors' measured band gaps, and this crystal may have been among those used."]}, "structure": {"cell": {"a": 4.737}, "sites": [["Lu", "4a", 0, 0, 0], ["N", "4b", 0.5, 0.5, 0.5]], "relaxed_in": "r²SCAN", "starting_structure": "a measured one from the Crystallography Open Database"}, "values": {"band_gap_in_HLE17_in_eV": 1.26, "excess_of_the_least_direct_gap_over_the_band_gap_in_HLE17_in_eV": 0.71}, "notes_on_the_results": {"notes": ["Band gap in HLE17, by VASP, on the structure that r²SCAN gave: 1.26 eV, indirect, from Γ to X. The least direct gap is 1.97 eV, at X.", "Band gap in r²SCAN itself, by our DFT code in the ground state: 0.20 eV, indirect, from Γ to X."]}, "run_times": {"this_calculation": ["VASP, HLE17 ground state and band-edge search (2 atoms, 9×9×9 k-mesh): 1.8 min on 16 vCPUs (AMD EPYC)."]}}